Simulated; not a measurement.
{"material": "amorphous Hf₇₉Zr₁₅Ba₆ oxide", "family": "optical oxide films and glasses", "design": {"base": "Hf", "second": "Ba", "second_percent": 6, "third": "Zr", "third_percent": 15, "fourth": null, "fourth_percent": 0}, "nominal_atomic_percent": {"Ba": 2.04, "Hf": 26.87, "O": 65.99, "Zr": 5.1}, "method": "One cell of this glass, which learned potentials quenched from the melt and DFT then relaxed. One cell's values scatter about the glass's. Springs kept the hot anions from pairing. So fast a quench leaves more disorder than a real glass has, and the composition may really crystallise or unmix. VASP then calculated the cells in r²SCAN+rVV10 at one k-point, without spin. A cell counts as relaxed if no force is over 0.15 eV/Å. A learned potential proposes how the ions follow a strain or a field, and directions in which it slides are pinned. That can leave one cell's modulus a fifth too high. The moduli are Voigt's averages, an upper bound. Neighbours are counted within 1.32 times the cation's usual distance to its three nearest anions, and their means are over the cations. The mean bond length averages each kind of bond's median. The formation energy is from the elements' crystals and molecules, whose runs had their own cutoff and k-meshes, with no correction. The electrons' responses are plain r²SCAN's. The spectrum is of independent electrons on a finer mesh, with the empty bands raised by HSE06's shift. Tauc's line is fitted where α is 30,000 to 200,000 per cm, and no gap is given where it ends well below the cells' lowest transitions. The index is at 633 nm, from ε∞ in a finite field, with that spectrum's dispersion.", "check_against_measurements": {"summary": "Against measurements on dense films and bulk glasses of oxides and oxynitrides, this method's mean error, and its root-mean-square error in a change, were: density 1% low and 5% (45 cases); Young's modulus 18% low and 21% (29 cases); index 1% high and 3% (34 cases); dielectric constant κ 3% low and 37% (76 cases); Tauc gap 13% low and 23% (31 cases, and 1 with no value). Over amorphous materials of all sorts, they were 1% high and 2% for 50 bond lengths, and 1% high and 13% for 53 coordination numbers. No formation energy or thermal conductivity was compared.", "properties": {"density": {"bar": "met", "least_change_taken_as_resolved": "12%"}, "Young's modulus": {"bar": "missed, with an error in a change of 21% (23% among films), against a bar of 11% and 64% for predicting no change", "least_change_taken_as_resolved": "26%"}, "refractive index": {"bar": "missed, with an error in a change of 4.1% among films, against a bar of 3.5% and 19% for predicting no change", "least_change_taken_as_resolved": "7%"}, "dielectric constant κ": {"bar": "missed, with an error in a change of 37% (45% among films), against a bar of 15% and 90% for predicting no change", "least_change_taken_as_resolved": "57%"}, "Tauc gap": {"bar": "missed, with an error in a change of 23%, against a bar of 9% and 39% for predicting no change", "least_change_taken_as_resolved": "26%"}, "mean bond length": {"bar": "missed, with an error in a change of 2.7% among films, against a bar of 2% and 22% for predicting no change", "least_change_taken_as_resolved": "4%"}, "mean coordination number": {"bar": "missed, with an error in a change of 13% (15% among films), against a bar of 10% and 69% for predicting no change", "least_change_taken_as_resolved": "17%"}}}, "atoms_in_the_cell": {"Ba": 2, "Hf": 27, "O": 66, "Zr": 5}, "density_g_per_cm3": 8.723, "mean_coordination": 6.529, "mean_bond_length_angstrom": 2.174, "formation_energy_ev_per_atom": -3.688, "failures": ["It gave no elastic constants. They came out unstable, which this method's noise can cause."], "structure_from_the_learned_potential": {"cubic_cell_side_angstrom": 10.867, "positions_angstrom": {"Ba": [[1.774, 1.511, 9.165], [2.107, 3.485, 2.181]], "Hf": [[7.725, 0.354, 4.7], [3.223, 6.444, 0.538], [10.757, 9.128, 4.167], [2.848, 10.46, 3.038], [6.432, 5.798, 0.464], [10.845, 8.216, 7.855], [4.925, 1.125, 7.134], [5.542, 5.42, 3.815], [0.955, 9.492, 0.629], [5.056, 3.323, 9.752], [2.21, 5.179, 8.369], [3.064, 8.793, 8.928], [9.685, 0.368, 7.35], [8.948, 8.701, 10.62], [5.51, 2.383, 2.702], [8.042, 6.962, 5.117], [5.794, 10.761, 10.056], [0.26, 5.452, 5.641], [8.639, 3.729, 2.681], [6.196, 8.842, 2.133], [2.117, 10.237, 6.262], [8.686, 2.959, 9.823], [8.518, 5.907, 8.788], [7.317, 8.903, 7.794], [2.939, 3.604, 5.572], [0.03, 1.604, 4.761], [5.046, 6.555, 7.147]], "O": [[4.976, 2.681, 0.848], [6.56, 4.617, 2.044], [8.475, 4.119, 7.792], [1.573, 6.188, 1.848], [1.26, 4.009, 6.765], [7.015, 4.259, 9.99], [9.827, 1.663, 8.834], [6.37, 1.584, 5.616], [0.664, 0.954, 6.715], [3.955, 5.977, 2.493], [7.474, 1.26, 10.298], [4.462, 8.45, 7.232], [9.006, 2.588, 0.984], [6.53, 7.998, 6.081], [1.339, 8.866, 2.649], [8.988, 8.345, 4.19], [10.724, 9.545, 6.216], [4.691, 1.41, 9.258], [10.208, 3.05, 3.613], [6.145, 10.738, 1.232], [4.407, 3.667, 3.969], [8.131, 10.224, 6.388], [9.643, 0.135, 3.846], [8.093, 9.264, 1.544], [10.075, 7.201, 9.481], [3.492, 6.727, 8.885], [0.553, 7.237, 4.707], [8.865, 7.3, 7.144], [6.443, 9.842, 4.029], [4.32, 6.801, 4.937], [3.695, 5.059, 6.916], [1.934, 5.177, 4.449], [1.776, 2.494, 4.39], [1.287, 10.864, 4.337], [4.215, 9.72, 10.208], [5.882, 3.039, 7.676], [8.132, 6.708, 10.774], [1.623, 5.468, 10.357], [0.545, 6.258, 7.468], [4.266, 8.977, 2.927], [1.863, 8.473, 7.239], [6.633, 6.732, 8.456], [4.645, 5.158, 10.672], [6.722, 7.061, 3.449], [3.134, 3.622, 9.221], [3.107, 10.663, 7.94], [7.094, 9.129, 9.851], [9.634, 5.231, 1.949], [9.041, 1.789, 5.923], [9.794, 4.637, 10.009], [2.441, 8.182, 0.102], [9.202, 5.293, 5.149], [1.966, 0.212, 1.327], [9.948, 10.508, 0.358], [4.073, 1.145, 3.016], [7.447, 1.552, 2.867], [9.247, 9.543, 8.575], [2.694, 8.848, 4.788], [6.384, 5.398, 5.859], [10.453, 7.988, 0.978], [7.12, 3.758, 4.158], [0.981, 9.443, 9.382], [6.131, 10.532, 7.969], [5.411, 7.477, 0.859], [4.105, 10.721, 5.568], [3.292, 2.134, 6.762]], "Zr": [[4.851, 8.903, 5.092], [7.286, 3.464, 6.242], [2.442, 7.027, 3.666], [10.699, 6.052, 0.495], [8.222, 0.55, 1.183]]}}, "structure_relaxed_by_dft": {"cubic_cell_side_angstrom": 10.794, "positions_angstrom": {"Ba": [[1.762, 1.505, 9.121], [2.35, 3.355, 1.935]], "Hf": [[7.757, 0.248, 4.689], [3.244, 6.411, 0.499], [10.728, 9.094, 4.13], [2.817, 10.431, 3.056], [6.425, 5.773, 0.427], [10.744, 8.067, 7.753], [4.861, 1.094, 7.08], [5.536, 5.379, 3.797], [0.963, 9.491, 0.599], [5.034, 3.316, 9.645], [2.114, 5.131, 8.227], [3.059, 8.729, 8.887], [9.615, 0.322, 7.371], [8.891, 8.639, 10.563], [5.565, 2.317, 2.725], [7.986, 7.108, 5.045], [5.746, 10.743, 10.052], [0.111, 5.227, 5.366], [8.64, 3.772, 2.794], [6.124, 8.81, 2.121], [2.072, 10.11, 6.263], [8.675, 2.933, 9.841], [8.492, 5.825, 8.687], [7.178, 8.826, 7.806], [2.89, 3.546, 5.419], [0.097, 1.67, 4.839], [4.975, 6.465, 7.096]], "O": [[5.008, 2.702, 0.872], [6.697, 4.687, 2.053], [8.446, 4.062, 7.699], [1.607, 6.155, 1.794], [1.131, 3.827, 6.532], [7.013, 4.224, 9.905], [9.788, 1.636, 8.835], [6.334, 1.485, 5.586], [0.672, 0.921, 6.722], [3.965, 5.919, 2.455], [7.444, 1.292, 10.293], [4.464, 8.403, 7.241], [9.048, 2.597, 1.089], [6.429, 7.922, 6.065], [1.347, 8.865, 2.596], [8.822, 8.649, 4.214], [10.655, 9.46, 6.192], [4.609, 1.409, 9.226], [10.159, 3.381, 4.054], [6.125, 10.745, 1.306], [4.376, 3.645, 3.882], [8.053, 10.106, 6.427], [9.685, 0.289, 3.799], [8.045, 9.212, 1.568], [10.064, 7.123, 9.412], [3.45, 6.629, 8.804], [0.381, 7.131, 4.539], [8.762, 7.263, 7.082], [6.338, 9.792, 4.014], [4.272, 6.738, 4.901], [3.568, 5.017, 6.784], [1.897, 5.124, 4.356], [1.813, 2.416, 4.145], [1.289, 10.784, 4.38], [4.189, 9.659, 10.208], [5.818, 3.008, 7.633], [8.131, 6.66, 10.694], [1.628, 5.393, 10.244], [0.413, 6.09, 7.257], [4.188, 8.907, 2.904], [1.86, 8.306, 7.217], [6.571, 6.641, 8.432], [4.634, 5.099, 10.591], [6.643, 7.104, 3.431], [3.112, 3.611, 9.088], [3.115, 10.578, 7.896], [7.008, 9.076, 9.86], [9.657, 5.199, 1.972], [8.958, 1.715, 5.956], [9.773, 4.604, 9.934], [2.379, 8.11, 0.046], [8.92, 5.364, 4.938], [1.963, 0.303, 1.323], [9.904, 10.463, 0.366], [4.101, 1.123, 3.009], [7.506, 1.54, 2.937], [9.155, 9.421, 8.562], [2.59, 8.725, 4.779], [6.283, 5.327, 5.828], [10.411, 7.967, 0.974], [6.973, 3.648, 4.127], [0.976, 9.453, 9.275], [6.085, 10.501, 7.979], [5.363, 7.428, 0.827], [4.014, 10.614, 5.508], [3.249, 2.106, 6.652]], "Zr": [[4.783, 8.811, 5.053], [7.22, 3.391, 6.192], [2.402, 6.949, 3.606], [10.677, 6.025, 0.484], [8.226, 0.558, 1.244]]}}, "run_times": ["melt and quench on the learned potential PET-MAD-S 1.6 (with VASP's single points, to correct its pressure), 6 runs (100 atoms): 5,580 to 8,478 s each on 4 vCPUs (AMD EPYC, Intel Xeon).", "r²SCAN+rVV10 relaxation in VASP, 6 runs (100 atoms): 361 to 702 s each on 16 vCPUs (AMD EPYC, Intel Xeon).", "r²SCAN response to a field in VASP, 4 runs (100 atoms): 1,710 to 2,847 s each on 16 vCPUs (AMD EPYC).", "r²SCAN+rVV10 force constants in VASP, 4 runs (100 atoms): 523 to 1,090 s each on 16 vCPUs (AMD EPYC).", "r²SCAN+rVV10 elastic constants in VASP, 4 runs (100 atoms): 987 to 1,165 s each on 16 vCPUs (AMD EPYC).", "HSE06 levels in VASP, 4 runs (100 atoms): 317 to 374 s each on 16 vCPUs (AMD EPYC).", "r²SCAN optical spectrum in VASP, 4 runs (100 atoms): 516 to 1,003 s each on 16 vCPUs (AMD EPYC, Intel Xeon).", "r²SCAN+rVV10 elastic constants in VASP, with no result, 2 runs: 1,233 to 1,470 s each on 16 vCPUs (AMD EPYC)."]}